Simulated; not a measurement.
{"material": "amorphous Ga₂O₃", "defect": "S in place of Ga", "method": "These results are calculated by density functional theory, in the hybrid HSE06 unless a key names another functional. The film is modelled by 6 periodic cells, with no surface, which were chosen from 8 for a low energy and a wide gap. First the learned potential PET-MAD-S 1.6 quenched them from the melt at about 50 K/ps, with springs to keep hot anions from pairing. r²SCAN then aged each by keeping whichever of over 100 local disturbances lowered it, and r²SCAN+rVV10 relaxed it to zero stress. Plain r²SCAN then relaxed its atoms once more. Each site is a random Ga atom of a cell. The film only relaxes about the defect, and isn't melted or annealed with it, so an impurity that was there during growth may be bonded otherwise. Our plane-wave PAW DFT code relaxed each charge at fixed volume and spin, first in r²SCAN (500 eV) from distorted starts and from the neighbouring charges' structures, and then in HSE06 (450 eV) from the best of those, at the k-point (¼, ¼, ¼), with Γ too for the band edges. Spin–orbit coupling and zero-point motion are left out. Charged cells have Kumagai and Oba's correction, and vertical levels that of Gake et al., both in our own code, with the film's dielectric constants from perturbation theory in r²SCAN, at Γ in one to three of its cells.", "known_error": "In our tests, mostly on vacancies, H and main-group guests in oxides and nitrides, a site's thermodynamic level in HSE06 moved by 0.05 eV in VASP at the same structures (root mean square), by 0.2 in a cell four times as large, and by 0.2 with 60% more starts, which moved a mean of six sites by 0.1. Most hardly moved, and a few by 1 eV or more. Those starts moved HSE06's vertical levels by 0.4 eV, and formation energies in both HSE06 and r²SCAN by 0.2, apart from two sites in Si₃N₄. Where we compared them, HSE06's gaps of such cells lay from about 1.5 eV under measured ones (SiO₂ and AlN) to about 1 over (Nb₂O₅), so whether a level near an edge is in a real film's gap isn't settled.", "check_against_measurements": "In HSE06, eleven vertical levels in amorphous oxides were 0.9 eV from measured absorption, photoemission and detrapping energies (root mean square), which misses our bar of 0.6, though an absorption also has the attraction that these leave out. The error in a change was 1.2 eV, against 2.1 for predicting none. HSE06's thermodynamic levels in two silicate glasses failed against redox potentials in melts: under 80% of pairs were in order, and changes were worse than predicting none. A melt compensates each charge and these cells don't, and the errors follow the defect's charge, by about 1 eV for each unit.", "definitions": "A level is the Fermi level at which two relaxed charges are equal in energy, whatever barrier lies between them. A vertical level keeps the atoms of its first charge, and has no attraction between electron and hole. Each method's edges are its own highest filled and lowest empty levels of the same cell with nothing added. They can be tail states, and they and the film's own traps can lie on the miscoordinated atoms that a fast quench leaves. U is the level at which a charge gains an electron less that at which it loses one. It is given only at sites where every carrier is on or beside the defect, and the spin on the S changes in both steps with no bond between anions made or broken, so its mean needn't be the difference of the mean levels. A carrier counts as spread if under about half of it lies in a sphere of 15 atoms' volume. So small a cell can't hold a shallow, hydrogen-like state. A state with no unpaired electron is spin-restricted. Each method has its own state of each charge, which is the lowest that it found, except that one with a spread carrier has to be 0.7 eV lower to count, and one with a carrier trapped elsewhere 0.5 eV. Charges that weren't tried can be lower, as the film itself can trap further carriers. A bond is any contact within 0.45 Å of the covalent radii's sum that no third atom bridges at over 80°. Formation energies have the Fermi level at the method's own valence edge, and exchange atoms with orthorhombic S₈ and α-Ga. They leave out what the glass itself gained, where undoing the defect shows a gain. If the S held all the change, its formal valence would be the charge plus 3. An atom's spin or share is that in its Voronoi cell.", "charges_tried": ["+3", "+2", "+1", "0"], "site": "2 of 6", "place_angstrom": [5.84, 1.56, 8.2], "bonds_of_the_Ga_that_was_there_in_r2scan": "O at 1.84, O at 1.86, O at 1.88, O at 1.98, O at 2.06 Å", "the_host_cells_atoms_by_number_of_bonds_in_r2scan": {"Ga": {"4": 19, "5": 19, "6": 4}, "O": {"2": 2, "3": 53, "4": 8}}, "structure_before_relaxing_made_from_the_r2scan_host": {"lattice_angstrom": [[10.772, 0.074, 0.26], [0.074, 10.744, 0.221], [0.26, 0.223, 10.659]], "positions_angstrom": {"Ga1": [8.66, 9.15, 8.93], "Ga2": [5.09, 0.14, 0.2], "Ga3": [2.61, 4.61, 4.23], "Ga4": [6.27, 3.37, 10.54], "Ga5": [1.39, 2.46, 10.1], "Ga6": [2.58, 6.67, 6.36], "Ga7": [7.23, 2.0, 4.93], "Ga8": [10.03, 5.46, 1.34], "Ga9": [8.7, 2.37, 1.81], "Ga10": [0.92, 3.1, 2.36], "Ga11": [4.63, 1.23, 5.63], "Ga12": [4.9, 5.85, 9.79], "Ga13": [5.24, 5.26, 2.27], "Ga14": [0.95, 8.96, 5.02], "Ga15": [7.4, 4.46, 7.57], "Ga16": [3.65, 9.39, 5.98], "Ga17": [5.76, 6.94, 7.0], "Ga18": [5.61, 9.08, 8.8], "Ga19": [10.11, 10.98, 7.26], "Ga20": [9.74, 5.95, 9.29], "Ga21": [10.93, 10.79, 10.36], "Ga22": [0.41, 8.39, 1.91], "Ga23": [4.31, 2.28, 2.69], "Ga24": [1.49, 1.57, 4.85], "Ga25": [3.27, 7.55, 3.47], "Ga26": [2.95, 7.79, 0.25], "Ga27": [2.09, 5.26, 9.38], "Ga28": [6.81, 7.63, 3.38], "Ga29": [5.12, 10.07, 3.13], "Ga30": [4.14, 4.08, 7.22], "Ga31": [7.16, 9.95, 5.97], "Ga32": [2.99, 10.2, 9.19], "Ga33": [10.86, 6.23, 4.3], "Ga34": [8.72, 1.88, 9.46], "Ga35": [8.7, 7.21, 5.88], "Ga36": [10.79, 3.38, 7.6], "Ga37": [7.86, 4.56, 4.27], "Ga38": [0.92, 8.17, 8.23], "Ga39": [8.25, 9.91, 1.34], "Ga40": [9.87, 0.3, 3.76], "Ga41": [7.17, 7.0, 0.48], "O42": [4.91, 7.31, 8.68], "O43": [9.12, 5.75, 4.71], "O44": [6.49, 4.9, 9.56], "O45": [9.9, 7.72, 8.8], "O46": [0.0, 9.32, 3.41], "O47": [5.4, 2.18, 4.23], "O48": [10.19, 9.26, 0.9], "O49": [7.25, 8.33, 9.73], "O50": [1.88, 8.6, 6.65], "O51": [7.67, 6.41, 7.15], "O52": [7.63, 8.35, 4.84], "O53": [10.49, 6.78, 2.52], "O54": [9.76, 1.83, 7.86], "O55": [1.87, 6.68, 4.57], "O56": [4.22, 7.48, 5.95], "O57": [7.63, 2.39, 0.34], "O58": [6.4, 0.94, 6.41], "O59": [3.78, 5.7, 3.22], "O60": [2.92, 0.62, 5.48], "O61": [0.81, 2.96, 5.79], "O62": [2.79, 2.83, 3.59], "O63": [4.08, 10.0, 7.77], "O64": [4.41, 2.29, 7.21], "O65": [3.24, 6.23, 10.67], "O66": [2.99, 4.82, 6.01], "O67": [8.68, 9.83, 7.24], "O68": [0.93, 4.59, 3.46], "O69": [6.25, 10.74, 9.34], "O70": [5.49, 6.38, 0.83], "O71": [2.75, 9.14, 4.31], "O72": [7.65, 3.6, 5.84], "O73": [6.44, 10.37, 1.71], "O74": [6.34, 8.75, 7.12], "O75": [7.81, 8.09, 1.88], "O76": [0.24, 10.02, 8.37], "O77": [5.3, 10.18, 4.97], "O78": [8.8, 10.69, 10.13], "O79": [8.27, 0.46, 4.75], "O80": [1.9, 0.68, 9.81], "O81": [10.39, 1.86, 10.51], "O82": [0.31, 10.75, 5.48], "O83": [5.05, 8.21, 3.03], "O84": [5.1, 2.04, 10.06], "O85": [1.62, 6.39, 7.92], "O86": [5.66, 5.04, 6.9], "O87": [9.98, 3.72, 1.88], "O88": [4.32, 9.54, 10.5], "O89": [10.46, 7.62, 5.7], "O90": [0.43, 1.56, 3.26], "O91": [6.69, 5.75, 3.37], "O92": [9.4, 4.57, 8.15], "O93": [3.77, 4.57, 8.93], "O94": [4.09, 0.6, 1.95], "O95": [7.28, 2.7, 8.48], "O96": [0.46, 5.71, 10.17], "O97": [2.0, 8.68, 9.66], "O98": [8.96, 0.56, 2.13], "O99": [8.76, 5.98, 10.94], "O100": [7.85, 2.97, 3.35], "O101": [5.19, 3.55, 1.62], "O102": [2.24, 8.05, 1.91], "O103": [1.3, 3.58, 8.66], "O104": [1.89, 3.05, 0.83], "S105": [5.84, 1.56, 8.2]}}, "gap_in_hse06_ev": 3.72, "gap_in_r2scan_ev": 2.51, "levels": [{"charges": "+3/+2", "above_valence_edge_in_hse06_ev": 4.05, "below_conduction_edge_in_hse06_ev": -0.34, "above_valence_edge_in_r2scan_ev": 2.86, "notes_on_hse06": ["Here it lies above the conduction edge, so charge +2 is at best metastable."]}, {"charges": "+2/+1", "above_valence_edge_in_hse06_ev": 0.74, "below_conduction_edge_in_hse06_ev": 2.97, "above_valence_edge_in_r2scan_ev": -0.05}, {"charges": "+1/0", "above_valence_edge_in_hse06_ev": 4.49, "below_conduction_edge_in_hse06_ev": -0.77, "above_valence_edge_in_r2scan_ev": 3.45, "notes_on_hse06": ["Here it lies above the conduction edge, so charge 0 is at best metastable."]}, {"charges": "+3/+1", "above_valence_edge_in_hse06_ev": 2.4, "below_conduction_edge_in_hse06_ev": 1.32, "above_valence_edge_in_r2scan_ev": 1.4}], "vertical_levels": [{"from_charge": "+2", "to_charge": "+3", "above_valence_edge_in_hse06_ev": -0.71, "below_conduction_edge_in_hse06_ev": 4.43, "notes_on_hse06": ["Here it lies within the valence band."]}, {"from_charge": "+2", "to_charge": "+1", "above_valence_edge_in_hse06_ev": 2.76, "below_conduction_edge_in_hse06_ev": 0.96}, {"from_charge": "+1", "to_charge": "+2", "above_valence_edge_in_hse06_ev": -0.51, "below_conduction_edge_in_hse06_ev": 4.23, "notes_on_hse06": ["Here it lies within the valence band."]}, {"from_charge": "0", "to_charge": "+1", "above_valence_edge_in_hse06_ev": 1.55, "below_conduction_edge_in_hse06_ev": 2.17}], "u_by_charge_in_hse06_ev": {"+2": -3.31, "+1": 3.75}, "states_in_hse06": [{"charge": "+3", "unpaired_electrons": 0, "lowest_of_the_charges_tried_at_fermi_levels": "below 2.40 eV", "formation_energy_in_r2scan_ev": -1.42, "correction_included_in_hse06_ev": 1.04, "bonds_of_the_added_S": "O at 1.43, O at 1.47, O at 1.48, O at 1.50 Å", "unpaired_electrons_tried_in_either_method": [0], "starts": {"HSE06": 1, "r²SCAN": 9}, "largest_force_ev_per_angstrom": 0.042, "relaxed_positions_of_atoms_that_moved_over_0.15_angstrom": {"Ga1": [8.79, 9.12, 9.01], "Ga2": [4.85, 0.06, 0.26], "Ga3": [2.86, 4.58, 3.99], "Ga6": [2.58, 6.51, 6.24], "Ga7": [6.96, 2.06, 5.08], "Ga9": [8.44, 2.42, 1.98], "Ga10": [0.7, 3.05, 2.4], "Ga11": [4.13, 1.69, 4.65], "Ga12": [4.94, 5.77, 9.53], "Ga15": [7.45, 4.77, 7.47], "Ga16": [3.41, 9.43, 6.14], "Ga17": [5.73, 7.09, 6.8], "Ga21": [11.04, 10.71, 10.49], "Ga23": [3.7, 2.34, 1.56], "Ga24": [1.21, 1.51, 5.05], "Ga25": [3.34, 7.7, 3.54], "Ga26": [2.97, 7.63, 0.25], "Ga27": [2.14, 5.19, 9.16], "Ga29": [5.25, 10.3, 3.06], "Ga30": [4.44, 4.0, 6.81], "Ga31": [7.42, 9.89, 5.96], "Ga34": [8.82, 1.77, 9.67], "O42": [4.99, 7.29, 8.52], "O44": [6.51, 4.74, 9.29], "O47": [5.22, 2.91, 5.43], "O49": [7.21, 8.47, 9.63], "O50": [1.75, 8.69, 6.7], "O51": [7.71, 6.64, 7.12], "O52": [7.75, 8.4, 4.78], "O54": [9.64, 1.84, 8.0], "O56": [4.1, 7.54, 5.89], "O58": [6.6, 0.92, 6.76], "O59": [3.86, 5.87, 3.12], "O60": [2.83, 0.81, 5.54], "O61": [0.6, 3.0, 5.82], "O62": [3.27, 2.81, 3.39], "O64": [4.78, 2.05, 7.88], "O65": [3.29, 6.09, 10.45], "O66": [3.05, 4.72, 5.81], "O68": [1.11, 4.51, 3.41], "O69": [6.06, 10.94, 9.17], "O70": [5.49, 6.39, 0.64], "O71": [2.73, 9.28, 4.39], "O72": [7.77, 3.61, 5.97], "O73": [6.39, 10.47, 1.56], "O74": [6.16, 8.95, 6.87], "O76": [0.14, 9.99, 8.5], "O77": [5.64, 11.29, 4.53], "O79": [8.24, 0.58, 4.91], "O81": [10.48, 1.76, 10.62], "O82": [0.18, 10.73, 5.58], "O83": [5.13, 8.45, 3.26], "O84": [4.85, 2.08, 10.54], "O86": [5.78, 5.24, 6.64], "O87": [9.83, 3.72, 1.98], "O88": [4.4, 9.44, 10.39], "O93": [3.83, 4.57, 8.51], "O94": [3.86, 0.45, 1.88], "O95": [7.04, 2.29, 8.66], "O96": [0.49, 5.55, 10.17], "O98": [8.82, 0.62, 2.23], "O100": [7.48, 2.99, 3.44], "O101": [5.12, 3.69, 1.42], "O104": [1.91, 2.79, 0.98], "S105": [6.04, 1.39, 8.04]}}, {"charge": "+2", "unpaired_electrons": 1, "carriers": "on or beside the defect", "formation_energy_in_r2scan_ev": 1.44, "correction_included_in_hse06_ev": 0.52, "bonds_of_the_added_S": "O at 1.48, O at 1.50, O at 1.51 Å", "atoms_with_most_spin": [{"atom": "S105", "spin": 0.36}, {"atom": "O64", "spin": 0.26, "from_the_added_atom_angstrom": 2.2, "bonds": "Ga at 1.81, Ga at 1.86 Å"}, {"atom": "O69", "spin": 0.18, "from_the_added_atom_angstrom": 1.5, "bonds": "S at 1.51, Ga at 2.06 Å"}], "other_minima": [{"uncorrected_energy_over_this_in_hse06_ev": 0.23, "unpaired_electrons": 1}], "unpaired_electrons_tried_in_either_method": [1], "starts": {"HSE06": 2, "r²SCAN": 18}, "largest_force_ev_per_angstrom": 0.037, "relaxed_positions_of_atoms_that_moved_over_0.15_angstrom": {"Ga2": [4.83, 0.04, 0.46], "Ga3": [2.77, 4.76, 4.12], "Ga10": [0.75, 3.1, 2.45], "Ga11": [4.21, 1.93, 4.92], "Ga15": [7.36, 4.63, 7.5], "Ga16": [3.77, 9.54, 5.93], "Ga21": [11.07, 10.69, 10.45], "Ga23": [3.76, 2.37, 1.76], "Ga24": [1.28, 1.48, 5.05], "Ga25": [3.36, 7.76, 3.43], "Ga29": [5.34, 10.5, 3.34], "Ga30": [4.19, 4.2, 7.12], "Ga34": [8.83, 1.72, 9.61], "Ga36": [10.7, 3.37, 7.73], "O44": [6.48, 4.75, 9.38], "O47": [5.69, 1.62, 3.92], "O49": [7.15, 8.48, 9.8], "O54": [9.57, 1.85, 7.93], "O58": [6.67, 0.92, 6.62], "O59": [3.85, 5.9, 3.14], "O60": [2.91, 0.76, 5.39], "O61": [0.73, 2.92, 5.94], "O62": [3.31, 3.0, 3.61], "O64": [4.71, 2.54, 6.6], "O69": [6.22, 10.97, 9.09], "O73": [6.43, 10.53, 1.72], "O77": [5.44, 10.05, 5.12], "O81": [10.49, 1.74, 10.58], "O83": [5.09, 8.46, 3.01], "O84": [4.84, 2.0, 10.55], "O86": [5.68, 5.2, 6.78], "O94": [3.9, 0.51, 2.07], "O95": [6.85, 2.44, 8.45], "O101": [5.12, 3.66, 1.44], "O104": [1.99, 2.77, 1.09], "S105": [6.0, 1.35, 7.86]}}, {"charge": "+1", "unpaired_electrons": 0, "carriers": "on or beside the defect", "lowest_of_the_charges_tried_at_fermi_levels": "above 2.40 eV", "formation_energy_in_r2scan_ev": 1.39, "correction_included_in_hse06_ev": 0.13, "bonds_of_the_added_S": "O at 1.52, O at 1.55, O at 1.56 Å", "unpaired_electrons_tried_in_either_method": [0, 2], "starts": {"HSE06": 1, "r²SCAN": 30}, "largest_force_ev_per_angstrom": 0.028, "relaxed_positions_of_atoms_that_moved_over_0.15_angstrom": {"Ga2": [4.86, 0.01, 0.42], "Ga3": [2.76, 4.79, 4.01], "Ga4": [6.22, 3.24, 10.42], "Ga6": [2.47, 6.81, 6.19], "Ga8": [10.03, 5.5, 1.15], "Ga10": [0.73, 3.11, 2.42], "Ga11": [4.19, 2.01, 4.76], "Ga12": [4.93, 5.78, 9.66], "Ga15": [7.48, 4.63, 7.56], "Ga16": [3.71, 9.66, 5.91], "Ga17": [5.5, 7.19, 6.92], "Ga20": [9.57, 6.0, 9.11], "Ga23": [3.75, 2.34, 1.66], "Ga24": [1.27, 1.51, 5.02], "Ga25": [3.36, 7.81, 3.39], "Ga26": [2.97, 7.65, 0.18], "Ga27": [2.09, 5.26, 9.13], "Ga29": [5.39, 10.5, 3.33], "Ga30": [4.38, 4.35, 6.87], "Ga36": [10.75, 3.29, 7.73], "O44": [6.45, 4.7, 9.3], "O45": [9.97, 7.84, 9.0], "O47": [5.72, 1.55, 3.85], "O49": [7.17, 8.48, 9.84], "O51": [8.3, 6.37, 7.56], "O52": [7.59, 8.16, 4.99], "O55": [1.86, 6.85, 4.37], "O56": [4.12, 7.66, 5.85], "O58": [6.69, 0.87, 6.73], "O59": [3.84, 5.94, 3.06], "O60": [2.93, 0.84, 5.38], "O62": [3.26, 3.02, 3.46], "O64": [4.97, 2.87, 6.11], "O65": [3.23, 6.08, 10.53], "O66": [3.05, 5.03, 5.8], "O67": [8.76, 9.67, 7.24], "O69": [6.27, 10.86, 9.19], "O70": [5.51, 6.34, 0.66], "O71": [2.72, 9.32, 4.31], "O74": [6.46, 8.69, 7.28], "O76": [0.45, 10.13, 8.38], "O77": [5.45, 10.02, 5.13], "O80": [2.0, 0.61, 9.96], "O83": [5.12, 8.46, 3.01], "O84": [4.83, 1.99, 10.53], "O85": [1.54, 6.39, 7.75], "O86": [5.91, 5.45, 6.69], "O92": [9.31, 4.26, 8.42], "O93": [3.82, 4.64, 8.58], "O94": [3.94, 0.49, 2.04], "O95": [7.01, 2.3, 8.61], "O96": [0.41, 5.64, 9.97], "O101": [5.11, 3.66, 1.38], "O104": [1.97, 2.77, 1.05], "S105": [5.97, 1.3, 8.0]}}, {"charge": "0", "unpaired_electrons": 1, "carriers": "on or beside the defect", "formation_energy_in_r2scan_ev": 4.83, "bonds_of_the_added_S": "O at 1.54, O at 1.57 Å", "atoms_with_most_spin": [{"atom": "S105", "spin": 0.61}, {"atom": "O58", "spin": 0.11, "from_the_added_atom_angstrom": 1.5, "bonds": "S at 1.54, Ga at 2.09, Ga at 2.09 Å"}, {"atom": "O95", "spin": 0.1, "from_the_added_atom_angstrom": 2.4, "bonds": "Ga at 1.87, Ga at 1.95, Ga at 2.02 Å"}], "other_minima": [{"uncorrected_energy_over_this_in_hse06_ev": -0.41, "unpaired_electrons": 1, "carriers": "some spread over the cell"}], "unpaired_electrons_tried_in_either_method": [1], "starts": {"HSE06": 2, "r²SCAN": 22}, "largest_force_ev_per_angstrom": 0.047, "relaxed_positions_of_atoms_that_moved_over_0.15_angstrom": {"Ga2": [4.85, 0.06, 0.37], "Ga3": [2.76, 4.76, 4.04], "Ga4": [6.28, 3.24, 10.3], "Ga6": [2.48, 6.8, 6.22], "Ga8": [10.02, 5.5, 1.16], "Ga10": [0.74, 3.11, 2.43], "Ga11": [4.2, 2.0, 4.74], "Ga16": [3.74, 9.61, 5.9], "Ga17": [5.53, 7.14, 7.0], "Ga20": [9.56, 5.99, 9.11], "Ga23": [3.79, 2.38, 1.63], "Ga24": [1.3, 1.46, 5.01], "Ga25": [3.36, 7.79, 3.38], "Ga27": [2.09, 5.25, 9.18], "Ga29": [5.38, 10.49, 3.31], "Ga30": [4.36, 4.34, 6.91], "Ga31": [7.18, 9.8, 5.99], "Ga32": [2.75, 10.13, 9.08], "Ga35": [8.76, 7.04, 6.01], "Ga36": [10.88, 3.28, 7.72], "O45": [9.92, 7.85, 8.97], "O47": [5.72, 1.54, 3.84], "O49": [7.14, 8.54, 9.89], "O51": [8.26, 6.25, 7.58], "O52": [7.56, 8.1, 5.04], "O55": [1.83, 6.86, 4.4], "O56": [4.14, 7.63, 5.91], "O58": [6.66, 0.89, 6.68], "O59": [3.83, 5.92, 3.1], "O60": [2.96, 0.79, 5.35], "O62": [3.26, 3.02, 3.47], "O63": [3.96, 9.9, 7.78], "O64": [4.88, 2.83, 6.16], "O65": [3.21, 6.08, 10.59], "O66": [3.05, 5.02, 5.82], "O69": [6.16, 10.93, 9.14], "O74": [6.45, 8.69, 7.32], "O76": [0.53, 10.13, 8.4], "O77": [5.46, 10.0, 5.12], "O80": [1.96, 0.59, 10.0], "O83": [5.11, 8.45, 3.03], "O84": [4.83, 2.04, 10.5], "O85": [1.54, 6.35, 7.77], "O86": [5.91, 5.38, 6.76], "O92": [9.48, 4.26, 8.43], "O93": [3.83, 4.66, 8.62], "O94": [3.95, 0.52, 2.01], "O96": [0.42, 5.67, 9.99], "O101": [5.12, 3.69, 1.37], "O103": [1.47, 3.46, 8.74], "O104": [1.98, 2.78, 1.06], "S105": [5.63, 1.19, 7.79]}}]}